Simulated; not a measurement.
{"material": "amorphous SiO₂/largely crystalline HfO₂ with an oxide layer of 75% Ce and 25% Tc", "family": "dipole layers between amorphous silica and largely crystalline hafnia", "design": {"dopant": "Ce", "codopant": "Tc", "share": 25}, "added_cations_1e14_per_cm2": {"Ce": 5.44, "Tc": 1.81}, "method": "Learned potentials made this structure. NEP89 quenched the two films, and PET-MAD relaxed them, and then, with every mass set to 25 u, melted the middle of the stack at 5000 K, held it at 3200 K for 4.5 ps, cooled it to 1400 K in 9 ps and then to 100 K, and relaxed it. r²SCAN at 500 eV (PAW, Γ point, dipole correction) then relaxed it for up to 12 steps, towards 0.12 eV/Å. Atoms tagged 0 stayed where the potentials put them, and those tagged 2 moved as one body. The undoped stacks' and crystalline oxides' values were calculated beforehand in the DFT code, with the same PAW files. A threshold shift is the vacuum step of a blank, which is the same stack with a layer of HfO₂, less this stack's. In trials with Tc alone, no chain of bonds joined the silica to the hafnia in 8 of 11 cells. The shift of such a cell is that of two separate faces with the oxide between them, and not of a bonded gate stack.", "check_against_measurements": "This method missed its check: for six elements, differences between mean shifts were 0.32 V off, where 0.25 was allowed and predicting no change gives 0.44. That supports a large change's direction, and not its size. The other quantities are unchecked. No measured shift was compared for Ce. No measured shift was compared for Tc.", "limits": "There is no silicon channel, gate metal or fixed charge, and the layer was put at the interface by hand. The potentials have no explicit long-range electrostatics. PET-MAD's energies favour large dipoles more than r²SCAN's do, so it probably exaggerates differences between layers. The slab's free faces can set its gap. The melt's height is fixed by an assumed volume for each oxide, which the added thickness mostly repeats.", "note": "This is one small glass. Its step scatters from glass to glass by 0.6 to 1.2 V, depending on the layer, so only the mean of many is a prediction. A state's shares are as the DFT code divides it among the atoms, and another division would give other shares.", "zero_of_the_shifts": "The blank only adds HfO₂ to HfO₂, which should shift nothing, yet its vacuum step lies 0.26 ± 0.05 V from that of the stack with no layer, for an unknown cause. So the zero of these shifts is unsure by about that much, and those from the blank were mostly more negative than the measured ones.", "threshold_shift_of_all_cells_V": {"mean": -0.52, "standard_error": 0.061, "cells": 114, "mean_from_the_stack_with_no_layer": -0.253}, "r2SCAN": {"vacuum_step_hafnia_less_silica_eV": -0.81, "slab_gap_eV": 0.917, "highest_filled_state_shares": {"O": 0.93, "Si": 0.0, "Hf": 0.05, "Tc": 0.0, "Ce": 0.02}, "lowest_empty_state_shares": {"O": 0.05, "Si": 0.0, "Hf": 0.0, "Tc": 0.03, "Ce": 0.92}, "threshold_shift_V": -0.834, "largest_force_left_eV_per_angstrom": 1.679, "dopants": {"Ce": {"effective_coordination_number": 4.64, "oxygen_bond_angstrom": 2.2, "share_of_its_oxygens_on_Si": 0.36, "share_of_its_oxygens_on_Hf": 0.52}, "Tc": {"effective_coordination_number": 4.22, "oxygen_bond_angstrom": 1.753, "share_of_its_oxygens_on_Si": 0.11, "share_of_its_oxygens_on_Hf": 0.11}}, "Si_O_Si_bridges": 41, "oxygens_on_one_Si": 14, "O_O_bonds": 0}, "structure_from_the_learned_potentials": {"cell_angstrom": [10.5, 10.5, 30.0], "elements": "O O O O O O Si Si Si O O O Si O Si Si Si Si O O O O O Si O O O Si O O Si O O O Si O O O Si O O Si O O O O O Si Si O Si O O O O O Si O O Si O Si O Si Si Si O O Si O O O O Hf Hf O Hf Hf O O Hf O O O Hf O O O O O O O Hf O Hf O O O O O Hf Hf O O O Hf Hf Hf O Hf O Hf O O O Hf O Hf O O O O O Hf O O O O O Hf O O Hf O Hf O O O Hf O O Hf Hf O O Tc O O O O O Tc O O Ce Ce O Ce O O Ce Ce O O O O O O O O Ce", "tags": "110011000000110100011000011101011011011011000001000010111000010101010111122221121222212121222121212221222112111121121212212111122212111111112212111111111111111111111111111", "positions_angstrom": [[2.938, 2.707, 11.231], [3.089, 4.875, 9.978], [2.245, 6.961, 5.909], [9.739, 0.756, 5.122], [7.252, 3.936, 15.945], [6.277, 10.305, 10.448], [4.377, 3.445, 6.69], [8.325, 4.834, 6.47], [2.793, 5.748, 6.837], [3.972, 4.904, 6.058], [1.731, 2.239, 8.76], [9.006, 8.667, 5.45], [3.672, 6.739, 12.43], [9.584, 6.768, 20.131], [6.05, 4.673, 8.698], [7.527, 0.329, 11.404], [5.438, 9.182, 6.526], [8.047, 7.608, 6.247], [8.058, 1.578, 6.893], [2.221, 9.328, 21.165], [3.622, 7.239, 10.85], [2.16, 9.079, 7.659], [0.265, 2.458, 6.699], [9.608, 6.411, 8.481], [4.755, 3.789, 8.25], [6.889, 3.934, 9.879], [2.115, 4.761, 16.323], [0.065, 10.198, 11.061], [3.973, 8.956, 5.851], [8.693, 4.208, 11.767], [6.451, 1.424, 6.77], [6.169, 3.924, 12.601], [2.806, 7.822, 13.354], [10.213, 9.863, 7.329], [9.936, 5.198, 11.39], [7.193, 1.929, 11.547], [1.187, 9.284, 5.252], [5.495, 6.023, 9.395], [6.678, 2.417, 16.167], [9.506, 5.06, 7.583], [9.503, 6.006, 10.035], [2.391, 4.284, 11.29], [5.422, 9.258, 8.169], [1.712, 4.614, 7.309], [3.032, 2.526, 6.576], [6.487, 8.022, 6.12], [5.645, 2.652, 6.058], [3.894, 6.221, 9.614], [9.346, 2.083, 6.033], [3.34, 6.514, 8.15], [2.411, 8.58, 6.123], [6.914, 4.845, 7.317], [4.768, 5.009, 15.091], [8.411, 7.38, 7.856], [1.245, 0.833, 10.917], [0.468, 9.272, 9.808], [2.441, 1.568, 10.098], [0.404, 7.352, 8.252], [8.251, 6.157, 5.533], [1.647, 2.975, 7.331], [6.047, 0.08, 5.967], [1.423, 6.114, 16.827], [5.942, 1.275, 8.303], [7.236, 3.562, 11.432], [10.173, 9.781, 5.708], [5.29, 0.081, 9.187], [8.738, 3.546, 5.549], [3.778, 0.625, 9.717], [0.667, 8.96, 8.273], [5.192, 6.707, 12.907], [0.071, 9.366, 12.435], [8.078, 8.593, 18.824], [5.054, 2.007, 20.29], [2.18, 4.361, 23.346], [9.177, 4.355, 23.352], [0.428, 0.219, 23.054], [0.434, 6.944, 24.447], [6.903, 2.284, 20.788], [6.028, 4.236, 21.191], [7.431, 5.47, 23.067], [7.351, 8.816, 20.702], [7.431, 0.221, 23.061], [5.683, 5.8, 24.878], [0.413, 2.941, 22.863], [3.93, 1.691, 24.447], [6.518, 1.492, 14.839], [2.178, 0.551, 24.864], [0.395, 8.674, 18.679], [5.677, 2.989, 24.831], [2.096, 4.218, 21.181], [2.188, 8.244, 24.81], [3.947, 8.193, 22.858], [0.425, 1.692, 24.446], [9.228, 9.41, 21.264], [3.938, 6.946, 24.446], [0.708, 6.003, 18.289], [9.184, 8.242, 24.824], [8.294, 5.64, 18.149], [2.184, 5.804, 24.87], [2.172, 2.991, 24.813], [5.684, 9.606, 23.342], [8.827, 3.692, 17.703], [9.18, 0.546, 24.872], [3.933, 0.221, 23.052], [5.688, 8.242, 24.822], [9.489, 7.354, 17.905], [7.745, 5.402, 20.203], [5.683, 4.355, 23.355], [0.587, 2.727, 13.488], [0.513, 5.103, 20.214], [7.552, 3.428, 19.329], [3.745, 7.863, 20.735], [5.675, 0.546, 24.87], [10.184, 0.659, 17.745], [9.54, 0.877, 14.76], [7.428, 1.692, 24.454], [6.703, 6.985, 20.505], [9.179, 9.605, 23.345], [4.803, 5.683, 17.589], [9.186, 5.799, 24.876], [3.938, 2.942, 22.865], [9.228, 4.524, 21.252], [3.935, 5.468, 23.062], [4.475, 7.518, 17.184], [2.531, 7.32, 16.84], [7.314, 0.511, 19.727], [0.074, 6.712, 16.06], [9.171, 2.989, 24.83], [7.426, 2.939, 22.869], [2.182, 9.61, 23.338], [1.594, 1.5, 15.75], [0.43, 5.467, 23.061], [3.978, 4.048, 20.471], [10.307, 3.697, 18.937], [0.482, 8.388, 20.713], [5.499, 9.387, 21.216], [5.836, 7.66, 15.694], [10.246, 6.216, 12.596], [8.305, 10.403, 17.876], [4.362, 8.581, 18.883], [0.428, 8.192, 22.861], [7.436, 6.946, 24.453], [3.951, 4.071, 16.785], [7.437, 8.19, 22.864], [2.682, 0.36, 13.421], [0.171, 2.12, 14.994], [4.852, 9.643, 13.85], [2.901, 0.524, 18.343], [7.357, 10.161, 12.852], [3.942, 2.593, 14.564], [1.34, 9.16, 15.015], [3.084, 9.475, 14.3], [8.087, 7.553, 14.132], [10.009, 3.407, 15.978], [1.339, 10.068, 17.191], [4.963, 1.787, 13.264], [8.964, 8.942, 16.49], [10.228, 7.853, 13.951], [0.782, 4.31, 11.12], [1.754, 6.858, 20.659], [6.979, 9.335, 14.879], [6.41, 5.679, 14.361], [4.166, 6.009, 20.343], [7.892, 1.867, 17.154], [3.453, 3.632, 18.671], [2.906, 5.264, 12.496], [3.568, 9.646, 16.027], [6.405, 10.159, 17.064], [5.279, 2.412, 17.025], [9.032, 0.229, 10.795], [4.876, 0.514, 18.566]]}, "structure_after_r2SCAN": {"cell_angstrom": [10.5, 10.5, 30.0], "elements": "O O O O O O Si Si Si O O O Si O Si Si Si Si O O O O O Si O O O Si O O Si O O O Si O O O Si O O Si O O O O O Si Si O Si O O O O O Si O O Si O Si O Si Si Si O O Si O O O O Hf Hf O Hf Hf O O Hf O O O Hf O O O O O O O Hf O Hf O O O O O Hf Hf O O O Hf Hf Hf O Hf O Hf O O O Hf O Hf O O O O O Hf O O O O O Hf O O Hf O Hf O O O Hf O O Hf Hf O O Tc O O O O O Tc O O Ce Ce O Ce O O Ce Ce O O O O O O O O Ce", "tags": "110011000000110100011000011101011011011011000001000010111000010101010111122221121222212121222121212221222112111121121212212111122212111111112212111111111111111111111111111", "positions_angstrom": [[2.961, 2.764, 11.188], [3.089, 4.89, 9.965], [2.245, 6.961, 5.909], [9.739, 0.756, 5.122], [6.898, 3.733, 15.433], [6.28, 10.321, 10.455], [4.377, 3.445, 6.69], [8.325, 4.834, 6.47], [2.793, 5.748, 6.837], [3.972, 4.904, 6.058], [1.731, 2.239, 8.76], [9.006, 8.667, 5.45], [3.624, 6.839, 12.378], [9.462, 6.784, 19.464], [6.05, 4.673, 8.698], [7.591, 0.29, 11.358], [5.438, 9.182, 6.526], [8.047, 7.608, 6.247], [8.058, 1.578, 6.893], [2.068, 9.353, 20.476], [3.591, 7.298, 10.785], [2.16, 9.079, 7.659], [0.265, 2.458, 6.699], [9.608, 6.411, 8.481], [4.755, 3.789, 8.25], [6.933, 3.853, 9.795], [1.873, 4.551, 15.759], [0.066, 10.298, 10.978], [3.973, 8.956, 5.851], [8.703, 4.155, 11.733], [6.451, 1.424, 6.77], [6.075, 3.941, 12.382], [2.688, 7.89, 13.229], [10.213, 9.863, 7.329], [9.895, 5.22, 11.356], [7.189, 1.888, 11.584], [1.187, 9.284, 5.252], [5.501, 5.997, 9.434], [6.497, 2.175, 15.707], [9.506, 5.06, 7.583], [9.417, 6.021, 10.02], [2.359, 4.346, 11.285], [5.422, 9.258, 8.169], [1.712, 4.614, 7.309], [3.032, 2.526, 6.576], [6.487, 8.022, 6.12], [5.645, 2.652, 6.058], [3.893, 6.234, 9.611], [9.346, 2.083, 6.033], [3.34, 6.514, 8.15], [2.411, 8.58, 6.123], [6.914, 4.845, 7.317], [4.47, 5.248, 15.164], [8.411, 7.38, 7.856], [1.252, 0.914, 10.899], [0.5, 9.324, 9.789], [2.457, 1.606, 10.078], [0.404, 7.352, 8.252], [8.251, 6.157, 5.533], [1.647, 2.975, 7.331], [6.047, 0.08, 5.967], [1.398, 5.974, 16.321], [5.942, 1.275, 8.303], [7.267, 3.522, 11.348], [10.173, 9.781, 5.708], [5.299, 0.078, 9.184], [8.738, 3.546, 5.549], [3.811, 0.661, 9.761], [0.667, 8.96, 8.273], [5.156, 6.819, 12.831], [0.039, 9.47, 12.339], [8.012, 8.545, 18.167], [4.942, 2.017, 19.653], [2.043, 4.43, 22.652], [9.04, 4.424, 22.658], [0.291, 0.289, 22.36], [0.296, 7.014, 23.754], [6.777, 2.27, 20.173], [5.877, 4.287, 20.471], [7.294, 5.539, 22.373], [7.225, 8.77, 20.05], [7.294, 0.29, 22.367], [5.546, 5.87, 24.184], [0.276, 3.011, 22.169], [3.792, 1.761, 23.753], [6.282, 1.274, 14.363], [2.041, 0.621, 24.17], [0.305, 8.693, 18.04], [5.54, 3.058, 24.138], [2.028, 4.259, 20.512], [2.051, 8.314, 24.116], [3.81, 8.263, 22.165], [0.288, 1.762, 23.752], [9.091, 9.442, 20.573], [3.801, 7.016, 23.753], [0.628, 5.937, 17.766], [9.047, 8.311, 24.13], [8.205, 5.581, 17.466], [2.047, 5.874, 24.176], [2.035, 3.06, 24.119], [5.547, 9.676, 22.649], [8.738, 3.612, 17.108], [9.043, 0.616, 24.178], [3.796, 0.29, 22.358], [5.551, 8.312, 24.128], [9.447, 7.278, 17.361], [7.513, 5.344, 19.491], [5.546, 4.425, 22.661], [1.575, 3.47, 13.394], [0.36, 5.041, 19.642], [7.461, 3.345, 18.695], [3.462, 7.825, 20.143], [5.538, 0.616, 24.176], [10.081, 0.814, 17.496], [10.373, 1.506, 14.023], [7.29, 1.762, 23.76], [6.479, 6.974, 19.719], [9.042, 9.675, 22.651], [5.05, 4.797, 17.509], [9.049, 5.868, 24.182], [3.8, 3.011, 22.172], [9.024, 4.566, 20.569], [3.798, 5.538, 22.368], [4.501, 6.669, 17.24], [2.68, 6.948, 16.5], [7.235, 0.502, 19.124], [0.122, 6.766, 15.587], [9.034, 3.059, 24.136], [7.288, 3.009, 22.175], [2.045, 9.68, 22.645], [1.785, 2.042, 15.888], [0.293, 5.536, 22.367], [3.842, 4.032, 19.646], [10.207, 3.639, 18.328], [0.319, 8.404, 20.077], [5.426, 9.53, 20.496], [5.808, 7.461, 15.849], [10.144, 6.266, 12.538], [8.298, 10.403, 17.366], [4.207, 8.443, 18.356], [0.29, 8.261, 22.168], [7.299, 7.016, 23.76], [3.767, 3.65, 16.302], [7.3, 8.26, 22.17], [2.714, 0.538, 13.182], [0.721, 2.807, 14.677], [4.695, 9.416, 13.45], [2.82, 0.408, 18.141], [7.598, 9.932, 12.712], [3.96, 2.807, 14.318], [1.326, 9.316, 14.739], [3.026, 9.614, 14.08], [7.854, 7.321, 14.038], [9.817, 3.79, 15.327], [1.272, 10.372, 16.89], [4.859, 1.98, 12.881], [8.952, 9.087, 15.823], [9.969, 8.009, 13.786], [0.758, 4.383, 11.029], [1.591, 6.858, 20.124], [6.69, 9.109, 14.649], [6.212, 5.617, 14.29], [3.884, 6.047, 19.333], [7.897, 1.762, 16.475], [2.947, 3.346, 18.075], [2.918, 5.342, 12.446], [3.552, 9.977, 15.669], [6.399, 10.166, 16.583], [5.167, 2.077, 16.665], [9.058, 0.35, 10.649], [4.835, 0.186, 18.249]]}, "run_times": ["melt and quench of 2 cells with the learned potential PET-MAD, 64 runs (171 atoms): 2,659 to 7,281 s each on 4 vCPUs (AMD EPYC, Intel Xeon).", "r²SCAN relaxation, 127 runs (171 atoms): 703 to 15,956 s each on 16 vCPUs (AMD EPYC, Intel Xeon).", "HSE06 single point, 4 runs (171 atoms): 905 to 3,491 s each on 16 vCPUs (AMD EPYC, Intel Xeon).", "r²SCAN relaxation, with no result as it passed its time limit: 21,604 s on 16 vCPUs (AMD EPYC)."]}